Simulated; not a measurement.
{"formula": "Fr2AuAsCl6", "space_group": "Fm-3m", "property": "electric field gradients and quadrupole couplings", "method": {"name": "r²SCAN+rVV10", "program": "dft", "known_error": "In our tests on 74 crystals, 83 quadrupole couplings of various elements lay typically 10% from the measured ones, and within 25% four times in five, though small ones can be far off."}, "notes": ["The gradients are for atoms at rest. Vzz is the tensor's principal value of largest size. A coupling is the size of eQVzz/h, for the isotope's tabulated quadrupole moment Q (Stone, IAEA, INDC(NDS)-0833, 2021).", "Spin–orbit coupling is left out, which can move the gradients at and beside Au. In our tests it moved some heavy elements' by next to nothing, and Bi's in Bi₂Se₃ by over half.", "The remaining notes are on the crystal's structure and ground state.", "Nearly all the compounds of Fr from which the hull is built are copies of like elements' compounds, so a missing competing phase is likelier than usual."], "caution": "The crystal's structure or ground state is in some doubt; see the notes after the results.", "structure": {"cell": {"a": 10.385}, "sites": [["Fr", "8c", 0.25, 0.25, 0.25], ["As", "4a", 0, 0, 0], ["Au", "4b", 0.5, 0.5, 0.5], ["Cl", "24e", 0.2426, 0, 0]], "relaxed_in": "r²SCAN+rVV10", "starting_structure": "a guess, made by putting other elements into a known structure and scaling its cell"}, "values": {"sites": {"Fr": {"Vzz_1e21_V_per_m2": 0.0}, "As": {"Vzz_1e21_V_per_m2": 0.0}, "Au": {"Vzz_1e21_V_per_m2": 0.0}, "Cl": {"Vzz_1e21_V_per_m2": 19.3, "asymmetry": 0.0, "Vzz_axis": "along ⟨100⟩ (along its bonds to As and Au)", "isotope": "35Cl", "quadrupole_coupling_size_MHz": 38.2, "highest_NQR_line_MHz": 19.1}}}, "ground_state": {"method": "r²SCAN+rVV10", "program": "dft", "energy_above_hull_meV_per_atom": 91, "magnetic_order": "none"}, "notes_on_the_results": {"notes": ["Among the atoms of Cl, Vzz lies along 3 different directions.", "By Löwdin's projections, Cl's p orbital along the axis of Vzz holds 1.61 electrons, and the two across it 1.95 each on average. These counts move charge from anions to cations, so they compare only between sites with like neighbours, and to about 0.03 electron. In our tests such counts followed large changes of a gradient, but not always those of about 10%.", "The remaining notes are on the crystal's structure and ground state.", "In r²SCAN+rVV10, a gap as narrow as this crystal's is often half the real one, or less."]}, "run_times": {"this_property": ["r²SCAN+rVV10 single point with electric field gradients (10 atoms, 5×5×5 k-mesh): 30 s on 4 vCPUs (Intel Xeon).", "r²SCAN+rVV10 single point (10 atoms, 5×5×5 k-mesh): 36 s on 4 vCPUs (Intel Xeon).", "Together these used 4.4 vCPU-minutes."]}}